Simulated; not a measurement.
{"formula": "La8CuMn7O24", "space_group": "P4/mmm", "property": "relaxed structure and formation energy", "method": {"name": "r²SCAN+U (U = 3 eV on Cu and 1.7 eV on Mn)", "program": "dft", "known_error": "On oxides, oxysalts and halides of mono- and divalent Cu in our tests, each left out of the fit of its elements' energies, it missed measured formation enthalpies by 0.02 eV per atom on average. Its competing phases and elements may have used any of our builds. Put on one zero, their energies agreed within 0.13 meV per atom in nine of ten, but about one magnetic run in fifty ended in another state."}, "notes": ["A learned potential took the relaxation's first steps, and DFT finished it. No distortion of lower symmetry was looked for, except any that an order of spins or orbitals brings, so the crystal may be unstable against one.", "The hull is built from a list of measured and predicted phases of these elements, in the same method. Most of those were relaxed by a learned potential and then loosely by DFT, which in a few left the potential's cell as it was.", "The energies of the metals with a U, and of O₂, F₂ and Cl₂, each have a shift that is fitted to measured formation enthalpies.", "The states at the Fermi level are averaged over about 0.1 eV.", "A label such as Mn1 counts that element's sites, in the structure's order.", "The formation energy is relative to double hcp La, Cu's fitted energy, Mn's fitted energy and O₂'s fitted energy.", "Our list of phases has no other structure of this formula, so none was compared.", "r²SCAN+U can choose the wrong magnetic order, or give one to a crystal that really has none.", "With a U, an order of the d orbitals can distort a crystal far more than it really does."], "caution": "Some of these results are doubtful; see the notes after them.", "structure": {"cell": {"a": 7.8, "c": 7.769}, "sites": [["La", "8r", 0.2469, 0.2469, 0.2466], ["Cu", "1a", 0, 0, 0], ["Mn", "1b", 0, 0, 0.5], ["Mn", "1c", 0.5, 0.5, 0], ["Mn", "1d", 0.5, 0.5, 0.5], ["Mn", "2e", 0, 0.5, 0.5], ["Mn", "2f", 0, 0.5, 0], ["O", "2g", 0, 0, 0.2532], ["O", "2h", 0.5, 0.5, 0.2493], ["O", "4i", 0, 0.5, 0.2489], ["O", "4l", 0.2595, 0, 0], ["O", "4m", 0.2491, 0, 0.5], ["O", "4n", 0.2489, 0.5, 0], ["O", "4o", 0.2501, 0.5, 0.5]], "relaxed_in": "r²SCAN+U (U = 3 eV on Cu and 1.7 eV on Mn)", "before_relaxation": {"source": "a calculated one from the Open Quantum Materials Database", "space_group": "Pm-3m", "cell": {"a": 7.786}, "sites": [["La", "8g", 0.2465, 0.2465, 0.2465], ["Cu", "1a", 0, 0, 0], ["Mn", "1b", 0.5, 0.5, 0.5], ["Mn", "3c", 0, 0.5, 0.5], ["Mn", "3d", 0.5, 0, 0], ["O", "6e", 0.2551, 0, 0], ["O", "6f", 0.2497, 0.5, 0.5], ["O", "12h", 0.2493, 0.5, 0]]}}, "values": {"formation_energy_eV_per_atom": -2.893, "energy_above_hull_meV_per_atom": 43, "band_gap_eV": 0.0, "states_at_fermi_level_per_eV_per_atom": 0.08, "unenhanced_sommerfeld_coefficient_mJ_per_K2_per_mol_of_atoms": 0.18, "density_g_per_cm3": 6.83, "volume_Å3_per_atom": 11.82, "magnetic_order": "ferrimagnetic", "kind_of_order_is_decided_in_this_method": false, "net_moment_μB_per_formula_unit": 26.0, "dimensions_of_bonding": 3, "is_polar": false, "nearest_neighbours_Å": {"Mn–O": 1.88, "Cu–O": 1.97, "La–O": 2.72}, "neighbours": {"La": "12 O at 2.72 to 2.79 Å [LaO₁₂ cuboctahedron]", "Cu": "6 O (2 at 1.97 and 4 at 2.02 Å) [CuO₆ octahedron]", "Mn1, Mn2, Mn3 and Mn4": "6 O at 1.92 to 1.96 Å [MnO₆ octahedron]", "Mn5": "6 O (2 at 1.88, 2 at 1.93 and 2 at 1.94 Å) [MnO₆ octahedron]", "O1 and O4": "1 Mn at 1.88 to 1.92 Å, 1 Cu at 1.97 to 2.02 Å (Mn–O–Cu 180°) and 4 La at 2.72 Å", "O2, O3, O5, O6 and O7": "2 Mn at 1.93 to 1.96 Å (180° apart) and 4 La at 2.75 to 2.79 Å"}, "shortest_distances_of_other_pairs_Å": {"La–Cu": 3.33, "La–Mn": 3.36, "La–La": 3.83, "Cu–Mn": 3.88, "Mn–Mn": 3.88}, "lowest_mixture_of_other_formulas": [{"formula": "LaMnO3", "space_group": "Pnma", "share_of_atoms": 0.5, "formation_energy_eV_per_atom": -3.01, "structure_is_from": "the Materials Project"}, {"formula": "La4CuMn3O12", "space_group": "P-1", "share_of_atoms": 0.5, "formation_energy_eV_per_atom": -2.861, "structure_is_by_analogy": true}], "energy_above_that_mixture_meV_per_atom": 43}, "notes_on_the_results": {"notes": ["The crystal's structure is within 0.1 Å of space group Pm-3m.", "The crystal's relaxation began in space group Pm-3m with 40 atoms in the primitive cell, and didn't keep that symmetry.", "Through its 12 O, La shares faces with 6 La, 1 Cu and 7 Mn, and corners with 12 La. Through its 6 O, Cu shares faces with 8 La, and corners with 6 Mn. Through their 6 O, Mn1 and Mn5 each share faces with 8 La, and corners with 2 Cu and 4 Mn (Mn–O–Mn 180°). Through their 6 O, Mn2 to Mn4 each share faces with 8 La, and corners with 6 Mn (Mn–O–Mn 180°).", "The Mn ions lie on a symmetry axis and, by a rough count from the net moment, may have their d level partly filled, and no run started from a Jahn–Teller distortion that alternates from ion to ion. So r²SCAN+U could have missed a gap that needs such a distortion, or an order of the orbitals or charges.", "Occupations of the d shells' natural orbitals, out of 1 for each spin, with U = 3 eV on Cu and 1.7 eV on Mn: Cu, majority 0.99 × 5 and minority 0.99 × 3, 0.90, 0.58; Mn3, majority 0.99 × 3, 0.72, 0.71 and minority 0.20 × 2, 0.08 × 3; Mn2, majority 0.99 × 3, 0.77, 0.71 and minority 0.20, 0.19, 0.08 × 3; Mn4, majority 0.99 × 3, 0.75, 0.74 and minority 0.19 × 2, 0.08 × 3. Other sites are left out.", "The electrons with a U may settle in several states, and this is the lowest that a search found in this cell. The orbitals with a U have less symmetry than the starting structure, and the atoms were free to follow.", "The crystal comes out as a metal with its U, which suits insulators: a U favours moments, and an order of charges or orbitals that would open a gap can be missed."]}, "run_times": {"relaxation_and_ground_state": ["The learned potential PET-OMat, first guess at the structure, which DFT may not use (40 atoms): 8 s on 4 vCPUs (AMD EPYC).", "r²SCAN+U single point (40 atoms, 3×3×3 k-mesh, spin-polarised): 73 s on 4 vCPUs (Intel Xeon).", "r²SCAN+U single point (40 atoms, 54 k-points, spin-polarised, light settings): 53 s on 16 vCPUs (Intel Xeon).", "r²SCAN+U search for the lowest filling of the orbitals (40 atoms, 2×2×2 k-mesh, spin-polarised, light settings): 8.2 min on 16 vCPUs (Intel Xeon).", "r²SCAN+U search for the lowest filling of the orbitals, 2 runs (40 atoms, 8 k-points, spin-polarised, light settings): 50 s to 2.3 min each on 4 vCPUs (Intel Xeon).", "r²SCAN+U single point, 17 runs (40 atoms, 3×3×3 k-mesh, spin-polarised): from 27 s (light settings) to 1.9 min on 4 vCPUs (Intel Xeon), summing to 17 min.", "r²SCAN+U single point, 13 runs (spin-polarised): from 17 s (40 atoms, 4×4×4 k-mesh, light settings) to 14 min (80 atoms, 32 k-points, light settings) on 16 vCPUs, summing to 28 min.", "r²SCAN+U relaxation, 8 runs (40 atoms, spin-polarised): from 97 s (5×5×5 k-mesh, 7 steps) to 5.9 min (256 k-points, 11 steps) on 16 vCPUs (Intel Xeon), summing to 24 min.", "r²SCAN+U single point with band energies, 2 runs (40 atoms, 256 k-points, spin-polarised): 47 s (bands at 13 k-points) and 2.1 min (bands at 58 k-points) on 16 vCPUs.", "Together these used 19 vCPU-hours."]}}